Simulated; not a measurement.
{"formula": "Hf2TiN", "space_group": "Immm", "property": "phonon spectrum", "method": {"name": "harmonic phonons by finite displacements in r²SCAN", "program": "The DFT code for the forces and phonopy 4.13 for the interpolation, with our own scripts for the force constants and sums", "known_error": "In our tests on crystals that r²SCAN makes metals without moments, the entropy at 298 K was typically 2% from the measured one and at worst 13% too low (13 crystals), the highest optical frequency at Γ, without any longitudinal shift, typically 4% and at worst 14% (14), and the zone's boundary wasn't tested."}, "notes": ["The force constants are from frozen waves at 18 distinct wavevectors, on a superlattice that is at least 13 Å across.", "The electrons are smeared by 0.15 eV, which weakens any anomaly that comes from the Fermi surface.", "The sums over the modes are given whether or not the crystal survives to each temperature, and leave out anharmonicity, thermal expansion and the electrons' part.", "The k-points can move a metal's low modes far: in our tests a denser mesh raised one by half in one metal, and made a large imaginary one real in another.", "An instability that the Fermi surface causes between the calculated wavevectors could be missed, as could a weak one to a uniform strain.", "The Debye temperature is that of a Debye spectrum with the same mean frequency, and can lie far from the usual one, which rests on the sound waves.", "The dispersion's lines are in the reciprocal axes of the conventional cell, and run from Γ up to the wave that doubles the primitive cell. A point with * is interpolated, which is least sure for the lowest branches, and can make a real mode imaginary.", "Wavevectors q are in the reciprocal axes of the conventional cell.", "The values leave out spin–orbit coupling."], "structure": {"cell": {"a": 3.268, "b": 4.086, "c": 9.719}, "sites": [["Hf", "4i", 0, 0, 0.3443], ["Ti", "2a", 0, 0, 0], ["N", "2d", 0.5, 0, 0.5]], "relaxed_in": "r²SCAN", "starting_structure": "a calculated one from the Alexandria database"}, "values": {"has_imaginary_modes": false, "highest_frequency_cm-1": 631, "optical_frequencies_at_gamma_cm-1": [130, 139, 174, 185, 211, 247, 484, 573, 631], "frequencies_at_zone_boundary_cm-1": {"q = (0, 0, 1)": [66, 88, 108, 108, 110, 164, 178, 214, 248, 457, 581, 625], "q = (0, 1/2, 1/2)": [78, 78, 98, 125, 127, 168, 199, 224, 349, 469, 575, 597], "q = (1/2, 1/2, 0)": [80, 102, 109, 124, 148, 154, 171, 221, 359, 491, 557, 601], "q = (1/2, 0, 1/2)": [107, 118, 122, 123, 150, 155, 198, 215, 235, 498, 545, 624]}, "dispersion_cm-1": {"(ζ, 0, 0)": {"ζ = 0": [0, 0, 0, 130, 139, 174, 185, 211, 247, 484, 573, 631], "ζ = 1/4*": [64, 71, 117, 135, 137, 176, 187, 231, 231, 496, 559, 625], "ζ = 1/2": [110, 120, 120, 126, 152, 155, 202, 214, 236, 502, 545, 623], "ζ = 3/4*": [101, 104, 113, 118, 124, 158, 205, 212, 228, 473, 556, 624], "ζ = 1": [66, 88, 108, 108, 110, 164, 178, 214, 248, 457, 581, 625]}, "(0, ζ, 0)": {"ζ = 0": [0, 0, 0, 130, 139, 174, 185, 211, 247, 484, 573, 631], "ζ = 1/4*": [59, 62, 79, 114, 129, 176, 190, 237, 289, 483, 572, 611], "ζ = 1/2": [60, 99, 105, 122, 125, 165, 198, 224, 348, 471, 574, 598], "ζ = 3/4*": [53, 88, 114, 114, 127, 160, 205, 237, 276, 458, 576, 606], "ζ = 1": [66, 88, 108, 108, 110, 164, 178, 214, 248, 457, 581, 625]}, "(0, 0, ζ)": {"ζ = 0": [0, 0, 0, 130, 139, 174, 185, 211, 247, 484, 573, 631], "ζ = 1/4*": [20, 26, 41, 128, 136, 173, 188, 207, 247, 480, 575, 630], "ζ = 1/2": [40, 51, 78, 122, 127, 166, 196, 200, 247, 471, 578, 628], "ζ = 3/4*": [58, 74, 101, 113, 117, 163, 184, 210, 248, 461, 580, 626], "ζ = 1": [66, 88, 108, 108, 110, 164, 178, 214, 248, 457, 581, 625]}}, "density_of_states": {"bin_width_cm-1": 40, "percent_of_modes": [0, 6, 20, 19, 11, 12, 3, 2, 3, 0, 0, 3, 5, 3, 7, 7]}, "mean_frequency_cm-1": 255, "mean_frequency_by_element_cm-1": {"Hf": 125, "Ti": 242, "N": 528}, "debye_temperature_of_the_mean_frequency_K": 490, "widest_gap_cm-1": 98, "branch_groups": [{"branches": 9, "range_cm-1": [0, 359], "kinetic_energy_percent": {"Hf": 66, "Ti": 32}}, {"branches": 1, "range_cm-1": [457, 504], "kinetic_energy_percent": {"N": 96}}, {"branches": 1, "range_cm-1": [545, 581], "kinetic_energy_percent": {"N": 98}}, {"branches": 1, "range_cm-1": [596, 631], "kinetic_energy_percent": {"N": 88, "Ti": 12}}], "zero_point_energy_meV_per_atom": 47.5, "vibrational_free_energy_meV_per_atom": {"50 K": 47, "100 K": 44, "200 K": 29, "298 K": 4, "600 K": -111, "1000 K": -320}, "vibrational_entropy_J_per_K_mol_atoms": {"50 K": 2.6, "100 K": 9.1, "200 K": 20.0, "298 K": 28.0, "600 K": 43.9, "1000 K": 56.3}, "isochoric_heat_capacity_J_per_K_mol_atoms": {"50 K": 5.9, "100 K": 12.7, "200 K": 18.6, "298 K": 21.3, "600 K": 23.8, "1000 K": 24.5}, "isochoric_specific_heat_at_298_K_J_per_g_K": 0.203, "mean_on_site_force_constant_N_per_m": {"Hf": 196, "Ti": 193, "N": 239}, "rms_displacement_along_one_axis_at_298_K_Å": {"Hf": 0.063, "Ti": 0.069, "N": 0.066}, "rms_displacement_along_one_axis_at_0_K_Å": {"Hf": 0.029, "Ti": 0.041, "N": 0.05}, "rms_displacement_by_axis_at_298_K_Å": {"Hf": {"a": 0.06, "b": 0.07, "c": 0.058}, "Ti": {"a": 0.07, "b": 0.053, "c": 0.082}, "N": {"a": 0.064, "b": 0.062, "c": 0.073}}}, "ground_state": {"method": "r²SCAN", "program": "dft", "energy_above_hull_meV_per_atom": 60, "magnetic_order": "none"}, "notes_on_the_results": {"notes": ["The zone's boundary is listed only where a wave doubles the cell. The softest mode there has 83% of its kinetic energy on Hf and 14% on Ti, and moves the atoms mostly along a. Ti moves furthest."]}, "run_times": {"this_property": ["r²SCAN single point (4 atoms, 3,072 k-points): 51 s on 4 vCPUs (Intel Xeon).", "r²SCAN single point, 76 runs: from 19 s (4 atoms, 3,072 k-points) to 4.7 min (16 atoms, 768 k-points) on 16 vCPUs, summing to 2.8 h.", "phonopy, phonon spectrum and thermal properties from given force constants (4 atoms): 1 s on 4 vCPUs (AMD EPYC).", "phonopy, phonon density of states from given force constants (4 atoms): 1 s on 4 vCPUs (AMD EPYC).", "phonopy, phonon dispersion from given force constants (4 atoms): 1 s on 4 vCPUs (AMD EPYC).", "Together these used 45 vCPU-hours."]}}